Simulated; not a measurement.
{"formula": "YAuSi2", "space_group": "P2_1/m", "property": "Bader charges", "method": {"name": "r²SCAN, with Bader's analysis of the density", "program": "our DFT code", "known_error": "In our tests on over 100 crystals, our DFT code's and VASP's mean charges of an element differed by 0.01 e in the median, and by about 0.3 e at most, in perchlorates, where our DFT code's match a calculation with all the electrons."}, "notes": ["Sites are numbered by element in the order of the structure's list, and are given only where an element's atoms differ by 0.05 e or more.", "A Bader charge is not an oxidation state: in a salt it's usually smaller, and in an alloy it also counts how the atoms share the space.", "Our own script averages the atoms' charges, and gives any maximum of the density on a bond between two like atoms of a non-metal or metalloid to those atoms.", "Electrons between the atoms, as in an electride, count as an atom's unless the density has a maximum there.", "The values leave out spin–orbit coupling."], "values": {"mean_charges_e": {"Y": 1.71, "Au": -1.36, "Si": -0.18}, "charges_of_unlike_sites_e": {"Si1": -0.61, "Si2": 0.25}, "mean_basin_volumes_Å3": {"Y": 15.7, "Au": 24.5, "Si": 17.7}}, "structure": {"cell": {"a": 4.139, "b": 4.095, "c": 9.071, "beta": 100.05}, "sites": [["Y", "2e", 0.0637, 0.25, 0.1863], ["Au", "2e", 0.3992, 0.25, 0.6673], ["Si", "2e", 0.4871, 0.25, 0.9364], ["Si", "2e", 0.8135, 0.25, 0.5016]], "relaxed_in": "r²SCAN", "starting_structure": "a calculated one from the Alexandria database"}, "ground_state": {"method": "r²SCAN", "program": "our DFT code", "energy_above_hull_meV_per_atom": 95, "magnetic_order": "none"}, "run_times": {"this_property": ["Our DFT code, r²SCAN single point with Bader charges (8 atoms, 576 k-points): 9 s on 16 vCPUs (AMD EPYC)."]}}